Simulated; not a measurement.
{"formula": "C18H46Cl2N2O2Si2", "space_group": "P-1", "property": "spin–orbit splittings at the band edges", "method": {"name": "r²SCAN with spin–orbit coupling", "program": "dft", "known_error": "In our tests on 11 semiconductors with no atom heavier than tellurium, r²SCAN's split-off energies were typically 5% under the measured ones (in Carrier and Wei, arXiv:cond-mat/0403409), while its gaps are usually too narrow, and its spin splittings have had only one test against measurement (Sakano et al., arXiv:1205.3005)."}, "notes": ["The bands, and so the gap, were made self-consistent with spin–orbit coupling, with no atom moved.", "The crystal has an inversion, which with time reversal keeps every level twofold, so no band's spins are split.", "Coordinates of k are in the reciprocal axes of the conventional cell.", "The remaining notes are on the crystal's structure and ground state.", "In a crystal of molecules, the gap in r²SCAN+rVV10 was typically 35 to 45% narrower than by G₀W₀ in our tests."], "values": {"r²SCAN_gap_without_the_coupling_eV": 5.73, "r²SCAN_gap_with_the_coupling_eV": 5.72, "valence_top_at": "near k = (0.08, 0.5, −0.17)", "conduction_bottom_at": "zone-boundary point k = (0, 0, 0.5)", "valence_spin_splitting_meV": 0, "valence_spin_splitting_coefficient_α_eV_Å": 0, "conduction_spin_splitting_meV": 0, "conduction_spin_splitting_coefficient_α_eV_Å": 0}, "structure": {"cell": {"a": 6.131, "b": 6.203, "c": 18.475, "alpha": 88.86, "beta": 88.02, "gamma": 62.12}, "sites": [["N", "2i", 0.1785, 0.2468, 0.4347], ["H", "2i", 0.0141, 0.7487, 0.6571], ["H", "2i", 0.0299, 0.2196, 0.6913], ["H", "2i", 0.0344, 0.3885, 0.7666], ["H", "2i", 0.0733, 0.6202, 0.4372], ["H", "2i", 0.0774, 0.9207, 0.8881], ["H", "2i", 0.0817, 0.6261, 0.0888], ["H", "2i", 0.1215, 0.0969, 0.0432], ["H", "2i", 0.1306, 0.1926, 0.1321], ["H", "2i", 0.1415, 0.1215, 0.4632], ["H", "2i", 0.1598, 0.0688, 0.772], ["H", "2i", 0.1756, 0.4547, 0.5622], ["H", "2i", 0.2185, 0.3448, 0.3283], ["H", "2i", 0.27, 0.646, 0.0174], ["H", "2i", 0.275, 0.6145, 0.7814], ["H", "2i", 0.3138, 0.8245, 0.3622], ["H", "2i", 0.2896, 0.4096, 0.8939], ["H", "2i", 0.3598, 0.2089, 0.4469], ["H", "2i", 0.4026, 0.4248, 0.086], ["H", "2i", 0.4, 0.097, 0.8744], ["H", "2i", 0.4319, 0.1886, 0.9619], ["H", "2i", 0.4344, 0.6052, 0.6993], ["H", "2i", 0.4561, 0.0804, 0.6515], ["H", "2i", 0.4999, 0.7177, 0.7777], ["Si", "2i", 0.2987, 0.7326, 0.2182], ["C", "2i", -0.0055, 0.503, 0.541], ["C", "2i", 0.0085, 0.2336, 0.7504], ["C", "2i", 0.1088, 0.0564, 0.1008], ["C", "2i", 0.1726, 0.2137, 0.3557], ["C", "2i", 0.2628, 0.6128, 0.0756], ["C", "2i", 0.3079, 0.7971, 0.1183], ["C", "2i", 0.3581, 0.957, 0.3335], ["C", "2i", 0.4387, 0.226, 0.9038], ["C", "2i", 0.4549, 0.5784, 0.7579], ["O", "2i", 0.3493, 0.9432, 0.2575], ["Cl", "2i", 0.294, 0.8378, 0.5522]], "relaxed_in": "r²SCAN+rVV10", "starting_structure": "a measured one from the Crystallography Open Database"}, "ground_state": {"method": "r²SCAN+rVV10", "program": "dft", "energy_above_hull_meV_per_atom": 122, "magnetic_order": "none"}, "notes_on_the_results": {"notes": ["Without the coupling, neither edge is a threefold level that lies clear of the other bands, so no split-off energy is given.", "The remaining notes are on the crystal's structure and ground state.", "Its volume ends 6% smaller than in the measured structure from which it began. The calculation leaves out thermal and zero-point expansion."]}, "run_times": {"this_property": ["r²SCAN single point, 2 runs (72 atoms): 16 s (16 k-points) and 18 s (60 k-points) on 16 vCPUs.", "r²SCAN single point with band energies, 2 runs (72 atoms, 16 k-points): 14 s (bands at 74 k-points) and 28 s (bands at 14 k-points) on 16 vCPUs.", "r²SCAN+SOC single point with band energies (72 atoms, 16 k-points, with a search for the band edges over many further k-points): 43 s on 16 vCPUs (Intel Xeon).", "Together these used 32 vCPU-minutes."]}}